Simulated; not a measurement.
{"material": "an amorphous solid of 80.0% TeO₂, 15.0% Li₂O, 5.0% TiO₂ by moles", "nominal_atomic_percent": {"Li": 10.0, "O": 61.67, "Te": 26.67, "Ti": 1.67}, "how_its_cells_were_made": "The learned potential PET-MAD-S 1.6 cooled 6 melts of about 100 atoms (starting temperature 3200 to 3600 K) at 88 to 98 K/ps, with its pressure corrected to DFT's, to 45% of their starting temperature, and then to 300 K in a few ps. VASP, in r²SCAN+rVV10 without spin, then relaxed each glass's atoms and volume at 0 K. Springs kept the hot anions from pairing. So fast a quench leaves more disorder than a real glass has, and the composition may really crystallise or unmix.", "cell": "Number 4 of 6. One cell's values scatter about the glass's.", "atoms_in_the_cell": {"Li": 10, "O": 63, "Te": 27, "Ti": 2}, "structure": {"method": "A learned potential's quench, last relaxed in r²SCAN+rVV10 by our DFT code.", "cubic_cell_side_angstrom": 11.574, "positions_angstrom": {"Li": [[7.56, 4.9, 8.5], [11.13, 3.47, 9.19], [1.69, 10.97, 4.9], [1.33, 3.92, 7.56], [2.18, 6.05, 2.23], [8.88, 2.53, 7.66], [4.89, 8.61, 4.38], [3.61, 1.09, 4.17], [11.48, 8.97, 6.55], [11.17, 5.71, 1.39]], "O": [[8.51, 5.24, 3.13], [11.56, 10.75, 5.79], [7.71, 2.38, 5.9], [9.67, 8.29, 6.43], [4.06, 6.32, 1.77], [7.72, 10.07, 7.32], [0.81, 4.95, 9.18], [6.18, 0.13, 1.02], [4.16, 9.12, 2.66], [0.88, 2.01, 8.55], [9.02, 9.25, 11.06], [9.42, 4.71, 0.45], [6.93, 7.5, 7.11], [1.43, 5.08, 0.49], [5.85, 7.08, 3.35], [0.53, 5.85, 3.19], [6.4, 6.13, 9.45], [3.04, 4.17, 2.65], [6.99, 3.74, 11.3], [1.6, 4.79, 5.75], [1.81, 11.04, 8.81], [2.81, 1.52, 10.58], [7.2, 9.46, 2.37], [9.76, 0.86, 7.15], [2.94, 11.4, 1.68], [1.71, 1.17, 3.82], [1.26, 8.45, 7.83], [1.51, 2.46, 1.23], [3.14, 3.4, 8.25], [8.85, 10.64, 4.89], [9.96, 7.27, 1.77], [4.29, 2.0, 1.29], [5.67, 0.82, 6.98], [3.23, 6.69, 4.26], [10.55, 5.66, 5.25], [7.22, 2.98, 8.66], [1.49, 7.81, 1.97], [11.36, 9.3, 9.87], [9.37, 5.14, 9.21], [7.44, 6.44, 1.18], [4.54, 5.76, 7.58], [8.47, 5.08, 6.7], [10.8, 3.83, 7.25], [3.94, 8.49, 6.11], [8.71, 11.23, 9.35], [5.4, 1.64, 10.29], [9.82, 2.12, 9.49], [5.87, 4.43, 2.11], [3.43, 5.58, 10.14], [10.68, 0.06, 11.24], [8.14, 2.79, 2.2], [6.73, 8.96, 9.61], [1.17, 8.1, 5.18], [3.58, 8.57, 0.29], [5.21, 1.99, 4.43], [11.1, 6.63, 11.0], [8.81, 0.1, 1.94], [1.24, 9.95, 3.15], [10.78, 1.93, 2.62], [3.39, 11.41, 5.61], [1.32, 9.96, 0.17], [6.6, 4.49, 4.91], [5.88, 10.15, 5.12]], "Te": [[1.45, 6.1, 10.45], [9.27, 6.17, 10.84], [3.04, 3.55, 0.89], [8.51, 9.32, 9.09], [5.68, 7.56, 8.49], [8.02, 8.94, 5.84], [2.68, 7.12, 6.02], [8.36, 7.14, 2.7], [9.5, 1.8, 1.31], [0.31, 4.49, 4.47], [2.62, 1.38, 8.69], [5.09, 7.96, 1.48], [1.17, 0.76, 2.12], [4.8, 10.68, 6.54], [5.75, 2.53, 6.08], [4.51, 4.53, 9.0], [4.76, 5.41, 3.44], [8.37, 4.05, 4.96], [10.51, 0.47, 9.06], [10.26, 5.61, 7.28], [7.03, 11.24, 2.68], [10.79, 9.79, 0.13], [1.71, 9.27, 9.43], [10.19, 0.33, 5.38], [0.35, 8.24, 3.42], [7.26, 2.15, 10.3], [4.4, 0.54, 0.09]], "Ti": [[7.49, 4.44, 1.42], [2.51, 9.45, 1.51]]}}, "density": {"method": "The volume that VASP's r²SCAN+rVV10 gave after the learned potential's quench.", "known_error": "It was 4% from the measured density (root mean square) in 45 oxide glasses and dense films.", "g_per_cm3": 4.95}, "thermal_conductivity": {"method": "Calculated by the harmonic theory of Allen and Feldman, in r²SCAN+rVV10 without spin, by our plane-wave PAW DFT code. That relaxed the cell's atoms again at its volume, to 0.003 eV/Å, and found its force constants by perturbation theory, at 500 eV and Γ. They were interpolated to 4×4×4 wavevectors, with the long-ranged forces of the Born charges. A mode's diffusivity sums its couplings to the others by the heat flux, and we gave that sum's delta function a Gaussian's standard deviation of 0.97 meV, which is four spacings of the lower half of the modes. The modes have Bose–Einstein statistics, and the structure is frozen at every temperature. Anharmonicity, the long free paths of sound waves, any electrons' heat and a film's interfaces are left out.", "known_error": "It usually reads low, and it failed its check on films. For about 55 bulk oxide glasses at room temperature, it gave a median 0.8 of the measured value, and 0.65 to 1.1 for eight in ten. About a quarter of those were measured as diffusivities, which we multiplied by our own heat capacities. For 19 oxide and nitride films the median was 0.8 too, but that range was 0.5 to 1.6, and it predicted the changes between one laboratory's films no better than assuming none. In–Zn and In–Ga–Zn oxides read 0.45 to 0.75, and no oxide of Hf or Zr could be checked. Other temperatures are nearly unchecked, and the cold values can be much lower still, as Si₃N₄'s was at 100 K.", "at_300_k_w_per_m_k": 0.523, "along_x_y_and_z_at_300_k_w_per_m_k": [0.603, 0.519, 0.448], "by_temperature_w_per_m_k": {"100 K": 0.299, "150 K": 0.386, "200 K": 0.447, "250 K": 0.491, "300 K": 0.523, "400 K": 0.564, "500 K": 0.587, "600 K": 0.601}}, "dielectric_response": {"method": "Perturbation theory in r²SCAN+rVV10 by our DFT code, on a shifted 2×2×2 mesh, with the ions' part from the harmonic modes at Γ. One soft mode can dominate that part in a cell.", "known_error": "These weren't themselves checked against measurements. In 356 oxide cells both constants were a median 2% above those of a method in VASP, whose static constant erred by about 25% against measured oxides. That one was 1.6 to 1.8 times too high for five of nine films with much La or Zr, and only 0.4 to 0.6 of the four highest measured constants, those of Nb₂O₅, SrTa₂O₆, LaLuO₃ and a bismuth borate.", "electronic_dielectric_constant": 4.24, "static_dielectric_constant": 21.5, "mean_born_charges_e": {"Li": 1.14, "O": -2.09, "Te": 4.1, "Ti": 4.97}}, "run_times": ["r²SCAN+rVV10 relaxation, perturbation theory with a field and Allen–Feldman sums in our DFT code (102 atoms): 721 s on 16 vCPUs (AMD EPYC)."]}